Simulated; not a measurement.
{"formula": "IrAl3", "space_group": "P4_2/mnm", "property": "Mössbauer parameters", "of": {"nucleus": "193Ir"}, "method": {"name": "r²SCAN", "program": "dft", "known_error": "These runs use's own PAW data, which differ from the ground state's."}, "notes": ["Spin–orbit coupling is left out, which can move the gradients at and beside Ir. In our tests it moved some heavy elements' by next to nothing, and Bi's in Bi₂Se₃ by over half.", "The line was fitted to shifts from −2.26 to +0.26 mm/s, so one outside that range may be further off."], "caution": "The crystal's structure or ground state is in some doubt; see the notes after the results.", "structure": {"cell": {"a": 6.562, "c": 6.366}, "sites": [["Ir", "4f", 0.1546, 0.1546, 0], ["Al", "4c", 0, 0.5, 0], ["Al", "8j", 0.3597, 0.3597, 0.2376]], "relaxed_in": "r²SCAN", "starting_structure": "a guess, made by putting other elements into a known structure and scaling its cell"}, "values": {"sites": {"Ir": {"isomer_shift_mm_per_s": 0.28, "quadrupole_splitting_mm_per_s": 0.45, "Vzz_1e21_V_per_m2": 2.81, "asymmetry": 0.54, "Vzz_axis": "at right angles to c"}}}, "ground_state": {"method": "r²SCAN", "program": "dft", "energy_above_hull_meV_per_atom": 133, "magnetic_order": "none"}, "notes_on_the_results": {"notes": ["The parameters are for atoms at rest. Velocities are for the γ ray of 73 keV. The splitting has the sign of eQVzz, for the ground level's tabulated quadrupole moment Q of +751 mb (Stone, IAEA, INDC(NDS)-0833, 2021).", "By Löwdin's projections in the DFT code, Ir's d orbitals hold 8.24 electrons, and dxy + dx²−y² − (dxz + dyz)/2 − dz² is +0.05, with z along the axis of Vzz. These counts move charge from anions to cations, so they compare only between sites with like neighbours, and to about 0.03 electron. A positive imbalance makes Vzz more positive, but uneven p orbitals, which aren't counted, often outweigh it.", "The isomer shift is against Ir metal, from the density at the nucleus by a straight line that is fitted to the measured shifts of 7 sites. So few sites make the known error itself unsure, and five of them are complex ions, which we calculated in salts of our own choice.", "The remaining notes are on the crystal's structure and ground state.", "The crystal lies 133 meV per atom above another structure of this formula, one from the Materials Project in space group P6_3/mmc."]}, "run_times": {"this_property": ["r²SCAN single point with electric field gradients (16 atoms, 686 k-points): 21 s on 4 vCPUs (Intel Xeon).", "r²SCAN single point with electric field gradients on a coarser k-mesh as a check (16 atoms, 320 k-points): 12 s on 4 vCPUs (Intel Xeon).", "r²SCAN single point (16 atoms, 320 k-points): 26 s on 4 vCPUs (Intel Xeon).", "Together these used 3.9 vCPU-minutes."]}}